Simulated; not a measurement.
{"formula": "CsBeF3", "space_group": "Pnma", "property": "effective masses", "method": {"name": "r²SCAN without spin–orbit coupling or phonons, as the bare bands' conductivity masses, averaged over each edge's carriers at 300 K", "program": "The DFT code and BoltzTraP2 26.3.1", "known_error": "We have no test on bands as narrow as its holes', whose masses depend strongly on the functional, and whose real carriers often hop as small polarons, while in our tests the electrons' masses of 12 semiconductors were 8% off HSE06's."}, "notes": ["A carrier's mass is the harmonic mean over directions.", "The distance to the next band is the least at one k-point, among the states within 0.1 eV of the edge.", "Coordinates of k are in the reciprocal axes of the conventional cell.", "The remaining notes are on the crystal's structure and ground state.", "The gap of a halide in r²SCAN is typically 25 to 35% too narrow, by our tests."], "structure": {"cell": {"a": 4.823, "b": 6.047, "c": 12.523}, "sites": [["Cs", "4c", 0.2336, 0.25, 0.105], ["Be", "4c", 0.3192, 0.25, 0.8203], ["F", "4c", 0.1411, 0.25, 0.7135], ["F", "8d", 0.2366, 0.5392, 0.382]], "relaxed_in": "r²SCAN", "starting_structure": "a measured one from the Crystallography Open Database"}, "values": {"electron_mass_mₑ": 0.53, "electron_masses_by_direction_mₑ": {"along c": 0.47, "along b": 0.56, "along a": 0.57}, "electron_density_of_states_mass_mₑ": 0.53, "effective_density_of_conduction_states_at_300_K_per_cm3": 9.7e+18, "conduction_bottom_at": "Γ", "distance_to_the_next_conduction_band_eV": 0.98, "hole_mass_mₑ": 10, "hole_masses_by_direction_mₑ": {"along b": 5.2, "along a": 14, "along c": 29}, "hole_density_of_states_mass_mₑ": 18, "effective_density_of_valence_states_at_300_K_per_cm3": 1.9e+21, "valence_top_at": "near k = (0.02, 0.46, 0.06)", "distance_to_the_next_valence_band_eV": 0.0}, "ground_state": {"method": "r²SCAN", "program": "dft", "energy_above_hull_meV_per_atom": 0, "magnetic_order": "none"}, "run_times": {"this_property": ["r²SCAN single point with band energies, 5 runs (20 atoms, 24 k-points): from 8 s (bands at 40 k-points) to 22 s (bands at 320 k-points) on 16 vCPUs (AMD EPYC), summing to 75 s.", "r²SCAN single point with band energies, 2 runs (20 atoms, 24 k-points): 10 s (bands at 1 k-point) and 17 s (bands at 21 k-points) on 4 vCPUs (AMD EPYC).", "BoltzTraP2, band interpolation and Boltzmann transport (20 atoms, 14 bands, 372 irreducible k-points): 14 s on 4 vCPUs (Intel Xeon).", "Together these used 23 vCPU-minutes."]}}